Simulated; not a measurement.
{"formula": "CsGdCdS3", "space_group": "Cmcm", "property": "orbital make-up of the electronic states", "method": {"name": "r²SCAN+rVV10, with Löwdin's projections of the states", "program": "our DFT code", "known_error": "In our tests on 61 crystals, our DFT code and VASP agreed within 0.05 eV on a centre and 1 point on a share nine times in ten, but another choice of orbitals often changes a share by 10 to 60% of itself, and typically moves a centre by 0.1 eV, or by 0.3 for an early metal's d and 0.7 for a metal's p."}, "notes": ["Our DFT code projects the states on free atoms' orbitals, made orthogonal by Löwdin's method, and our own script averages over energy, so counts and shares are approximate.", "A shell's centre is the mean energy of the middle 80% of its filled states, over all its element's atoms, and its marks are the means around their 10% and 90% points. Its count includes its share of the bonds, so a formally empty shell has one too.", "In our tests against measurement (in arXiv:1505.05245 and arXiv:2007.11150), r²SCAN put the d states of Zn and Cd 1.6 to 3.2 eV too high.", "r²SCAN puts Gd's filled 4f states about 3 eV too high, and its empty ones too low.", "Energies are from the valence-band top, and states are counted down to −12 eV, or −17 for Cs 5p, Gd 5d, Cd 4d and S 3p. A shell may have gaps between its marks, so its centre is a mean and needn't be a level. Weight in a distant band can pull a mark far out, and the centre too.", "The shares of the highest filled and the lowest empty state are means over any states that are degenerate with them. Those within 0.3 eV can differ, since a flatter band nearby can outweigh that state.", "The rest of the states lies in shells that aren't named, such as most elements' outer s, or in no orbital, as between the atoms. Most metals' empty p shells aren't projected on, so their neighbours' counts and shares take in part of that weight.", "The empty d shell of Cs isn't projected on, so the other atoms' shares take in part of that weight.", "The d shell of Gd is wide enough to take in part of the neighbours' states, so its weight in the filled states can be too high.", "These states are calculated without spin–orbit coupling, which would split Cs 5p and Gd 4f.", "The remaining notes are on the crystal's structure and ground state.", "The gap in r²SCAN+rVV10 is typically 20 to 30% too narrow, by our tests.", "r²SCAN+rVV10 can choose the wrong magnetic order, or give one to a crystal that really has none."], "structure": {"cell": {"a": 4.149, "b": 15.3, "c": 10.797}, "sites": [["Cs", "4c", 0, 0.2613, 0.25], ["Gd", "4a", 0, 0, 0], ["Cd", "4c", 0, 0.5443, 0.25], ["S", "4c", 0, 0.9452, 0.25], ["S", "8f", 0, 0.3813, 0.5461]], "relaxed_in": "r²SCAN+rVV10", "starting_structure": "a calculated one, made by putting other elements into a structure from the Materials Project or the Crystallography Open Database and relaxing it with the learned potential PET-OMat"}, "values": {"filled_shells": {"Cs 5p": {"electrons_per_atom": 6.0, "centre_eV": -7.47, "lower_mark_eV": -7.9, "upper_mark_eV": -7.2}, "Gd 5d": {"electrons_per_atom": 1.8, "centre_eV": null, "lower_mark_eV": null, "upper_mark_eV": -1.0}, "Gd 4f": {"electrons_per_atom": 7.1, "centre_eV": -3.93, "lower_mark_eV": -4.0, "upper_mark_eV": -3.8}, "Cd 4d": {"electrons_per_atom": 10.0, "centre_eV": -7.7, "lower_mark_eV": -8.0, "upper_mark_eV": -7.3}, "S 3p": {"electrons_per_atom": 5.0, "centre_eV": -1.47, "lower_mark_eV": -3.3, "upper_mark_eV": -0.4}}, "shares_within_0.3_eV_of_the_valence_band_top_percent": {"S 3p": 92, "Gd 4f": 2, "Cd 4d": 2, "Gd 5d": 1, "the rest": 3}, "shares_within_0.3_eV_of_the_conduction_band_bottom_percent": {"Gd 4f": 92, "Gd 5d": 3, "S 3p": 1, "the rest": 3}, "shares_of_the_highest_filled_state_percent": {"S 3p": 92, "Gd 4f": 3, "Cd 4d": 2, "the rest": 3}, "shares_of_the_lowest_empty_state_percent": {"Gd 4f": 87, "S 3p": 1, "the rest": 11}}, "ground_state": {"method": "r²SCAN+rVV10", "program": "our DFT code", "energy_above_hull_meV_per_atom": 9, "magnetic_order": "antiferromagnetic"}, "notes_on_the_results": {"notes": ["Part of Gd 5d lies far down, among the s bands, which pull its lower mark down to −11.4 eV, and can pull its centre too, which comes out at −3.11 eV, so neither is given as a value.", "The highest energy at which Cs 5p holds most of the states is −7.15 eV, and the next band begins 2.65 eV above that."]}, "run_times": {"this_property": ["Our DFT code, r²SCAN+rVV10 single point with density of states (24 atoms, 36 k-points, 336-point k-mesh for the density of states, spin-polarised): 3.4 min on 16 vCPUs (Intel Xeon)."]}}